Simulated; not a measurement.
{"formula": "VMnIr6", "space_group": "P-6m2", "property": "magnetocrystalline anisotropy and orbital moments", "method": {"name": "r²SCAN with spin–orbit coupling, in the projected form, by second variation, summed by tetrahedra", "program": "dft", "known_error": "On 20 ferromagnetic metals in our tests, given their measured structures and orders, it had the measured easy direction for 16 and the anisotropy constant within a factor of two for 10, but another order can reverse its sign. r²SCAN has no unique form for spins that can tilt. On 60 random magnets with small cells, in the DFT code but with smearing, older PAW data and coarser k-meshes, the spin–orbit part in its multicollinear form, which we trust less, differed from the projected form's by a median of 21%, and had the other sign for 6. In the projected form, second variation came within 10% of self-consistent runs for 56 of the 58 of those that had both."}, "notes": ["With so heavy an element, second variation can be a third off a self-consistent result.", "The anisotropy is for 0 K, and includes the dipolar energy. We haven't tested the orbital moments against measurements.", "An element's sites are numbered as they come in the structure.", "The remaining notes are on the crystal's structure and ground state.", "r²SCAN can give a metal moments that are too large, or that the real one lacks, and can choose the wrong order."], "caution": "The crystal's structure or ground state is in some doubt; see the notes after the results.", "values": {"anisotropy_constant_MJ_per_m3": 1.89, "anisotropy_energy_meV_per_magnetic_atom": 1.3, "easy_axis": "[210]", "hard_axis": "c", "direction_is_clear_of_the_k_point_error": true, "orbital_moments_μB": {"spins along [210]": {"V": 0.007, "Mn": 0.088, "Ir1": 0.045, "Ir2": 0.034}, "spins along b": {"V": 0.004, "Mn": 0.088, "Ir1": 0.05, "Ir2": 0.006}}}, "structure": {"cell": {"a": 5.436, "c": 4.326}, "sites": [["V", "1a", 0, 0, 0], ["Mn", "1d", "1/3", "2/3", 0.5], ["Ir", "3j", 0.4983, 0.5017, 0], ["Ir", "3k", 0.8339, 0.1661, 0.5]], "relaxed_in": "r²SCAN", "starting_structure": "a calculated one from the Open Quantum Materials Database"}, "ground_state": {"method": "r²SCAN", "program": "dft", "energy_above_hull_meV_per_atom": 29, "magnetic_order": "antiferromagnetic"}, "notes_on_the_results": {"notes": ["In the calculated order, spins are parallel out to 4.33 Å, and opposed in 2/3 of the Mn–Mn pairs at 5.44 Å and in 2/3 at 6.95 Å. The real crystal's pattern can be another.", "Spin–orbit coupling is added to the collinear state by second variation. In r²SCAN the spin moments within atomic spheres are V ±0.06; Mn ±3.33; Ir1 ±0.08; Ir2 ±0.04 and 0.00 μB.", "The easiest direction is [210]. Spins along b cost 1.31 meV per magnetic atom more, and along c, the hardest, 5.66. The barrier between the first two is K = 1.89 MJ/m³, to within about 0.10 from the k-points and how they are summed. The order has less symmetry than the crystal, and this is for the domain whose spins are reversed by the shortest step along [110] and kept by that along b.", "In meV per magnetic atom, the energy along b less that along [210] is made of +1.42 from spin–orbit coupling in second variation with smearing, −0.09 from removing the smearing and −0.02 from the dipolar fields between the atoms (without a sample's shape). Half the change in each element's spin–orbit energy is V +0.02, Mn −0.07, Ir +1.02. That splits what two elements cause together equally between them, and would add up to the first part if second order were exact.", "Orbital moments are means over a site's atoms, projected on orthogonalised (Löwdin) atomic orbitals, in second variation, and positive where parallel to the atom's spin.", "The dipolar part is summed over the spin density of the run without spin–orbit coupling. It leaves out each atom's field on itself, taking an atom to be all the points that lie nearest to it.", "In its projected form, r²SCAN sees the spin density only along the direction that is being tested, so a tilt of the spins away from that direction has no exchange field.", "The finest k-mesh has 5,832 points. The directions' energies are summed on it by tetrahedra, which have no smearing but converge more slowly with the k-mesh. The density, the spin and orbital moments and the elements' shares have a Gaussian smearing of 0.1 eV. The PAW data and the cutoff, of 627 eV, are the defaults of the DFT code.", "The remaining notes are on the crystal's structure and ground state.", "A non-collinear magnetic order, of which none was calculated, is likely to be lower."]}, "run_times": {"this_property": ["r²SCAN single point (16 atoms, 216 k-points, spin-polarised): 38 s on 16 vCPUs (Intel Xeon).", "NumPy and SciPy, dipolar sum over the spin density: 7 s on 16 vCPUs (Intel Xeon).", "r²SCAN single point with force-theorem magnetic anisotropy, continued from the converged state, 2 runs (16 atoms, 216 k-points, spin-polarised): 7.1 min (1,728-point k-mesh for the non-self-consistent bands) and 16 min (5,832-point k-mesh for the non-self-consistent bands) on 16 vCPUs (Intel Xeon).", "Together these used 6.4 vCPU-hours."]}}